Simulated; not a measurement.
{"what": "the N 1s XPS line, atom by atom", "series": ["the N 1s line in this stack, by the atom's bonds and depth, with typical atoms of the commonest and the most unlike bondings"], "stack": "nitrided SiO₂ on Si(110)", "model": "The clean cell has 235 atoms and is 10.9 × 11.5 Å in the plane. It repeats 19 Å of Si and 13 Å of amorphous SiO₂, with no vacuum. In the plane the Si has r²SCAN's lattice constant (a = 5.444 Å). The film is one small, fully bonded network of about 2.3 g/cm³, which stands in for the glass. It has five N atoms near interface 1 and three near interface 2, but its band edges and permittivity are taken as the pure oxide's. The channel's atoms with one, two and three bonds to O or N number 11, 0 and 0 at interface 1, and 10, 0 and 1 at interface 2. The cell is one of 48 networks that were annealed by switching bonds under a model of springs, with four H atoms on chosen sorts of site. The learned potential PET-MAD relaxed the lowest, and r²SCAN chose among eight for a low energy, a clean gap, a small field in the channel and a usual density. The cell was aged until 47 anneals and pushes with PET-MAD proposed nothing that r²SCAN put 0.01 eV lower. r²SCAN then relaxed its atoms and its period. A real interface has many local structures, and this is only one.", "method": "XPS binding energies by ΔSCF in VASP 6.6.1, with plane waves to 420 eV and PAW potentials, in the screened hybrid HSE06, the meta-GGA r²SCAN and the GGA PBEsol, each self-consistent. A binding energy is the total energy with one core electron taken from one atom, less the ground state's, with the atoms held. The valence electrons relax about the hole. The hole is spherical and has no spin, and the other core electrons are frozen, so there are no multiplets, spin–orbit splittings, satellites or widths. The structures were relaxed beforehand in our DFT code's HSE06. The runs have the one k-point (¼, ¼, ¼). The electron leaves the cell, and the hole's periodic images are removed by this study's own solution of Komsa and Pasquarello's model, with the layers' calculated optical permittivities. That leaves a lone hole at its nearest interface, with the thick layer on each side going on for ever, and with any layer of under 8.5 Å between them as it is. No layer has free carriers. The PAW files are H, N, O and Si_GW. VASP's warning from BRMIX comes once, as a charged cell's run starts from neutral atoms' densities, and is harmless there. Where mixing didn't settle, a run went on by direct minimisation, and any error from FEXCP is that first try's.", "known_errors": "Against measurements, this study's HSE06 values (r²SCAN's at metals) were off on average by 0.32 eV (28.4%) in 55 shifts of atoms at interfaces or defects (with the right sign in 50 of the 51 of 0.3 eV or more), 0.33 eV (12.1%) in 16 shifts between layers (with the right sign in 16 of the 16 of 0.3 eV or more) and 0.42 eV (42% of a typical shift of 1 eV) in 38 lines counted from another element's or from a metal's Fermi level. Our marks are 25% with nine right signs in ten for each of the first two groups, and 0.5 eV for the third. By those, the first misses. Without GeO₂'s values, whose miss led us to change Ge's PAW file, the first group was 0.29 eV (26.6%) off, and the first misses. 49 more measured values have no calculated one. A measured peak's assignment to a bonding is itself often inferred, and some were measured on another shell, as Ga's and Ge's 3d. As a test of the frozen core, HSE06's shifts between gas molecules were set against all-electron ΔSCF in PySCF: N 1s was, on average over 5 shifts, 0.07 eV (2%) off. In r²SCAN, a cell of twice the area moved six shifts in three clean stacks by up to 0.04 eV (4% of a shift of 1 eV), and a 4 × 4 mesh of k-points by up to 0.01. A shift between two layers includes this model's interface dipole. Its error can only be judged from the band offsets, which have the functional's own error too.", "conventions": "Each binding energy is calculated as a difference from the same line in a gas, and put on an absolute scale by the measured N 1s at 405.56 eV in NH₃ (as given in Huang, J. Chem. Theory Comput., 20, 7990, 2024). A shift uses no measured value. The valence edge of Si is its bulk's, at the layer's middle in the clean stack, in each functional's own bands, and a crystal's includes spin–orbit coupling. Its distance from this cell's last filled level is our DFT code's, with r²SCAN's for PBEsol. A measurement from the Fermi level is higher by that level's height over the edge. An IAO charge is an atom's charge in our DFT code's intrinsic atomic orbitals, in HSE06, without the hole. Atoms keep their numbers in the clean stack. A depth counts from the plane that divides two layers, which an interface's own atoms can lie on either side of. Both interfaces are Si(110) under nitrided SiO₂.", "atoms_with_a_hole": [{"atom": "N125", "place": "2.7 Å into the amorphous SiO₂ from interface 1", "bonds_angstrom": {"Si153": 1.734, "Si141": 1.735, "Si161": 1.738}, "bond_angles_degrees": [116, 120, 123], "iao_charge": -1.14, "N 1s binding energy from the valence edge of Si, eV": {"HSE06": 397.61, "r²SCAN": 397.85, "PBEsol": 398.13}}, {"atom": "N130", "place": "0.3 Å into the amorphous SiO₂ from interface 2", "bonds_angstrom": {"H131": 1.015, "Si160": 1.688, "Si3": 1.711}, "bond_angles_degrees": [110, 118, 132], "iao_charge": -1.04, "N 1s binding energy from the valence edge of Si, eV": {"HSE06": 396.83, "r²SCAN": 397.09, "PBEsol": 397.32}}], "median minutes for one hole on 32 CPUs, with each functional starting from the last one's orbitals": {"PBEsol": 3.3, "r²SCAN": 6.5, "HSE06": 22.3}, "run_times": ["single points of the ground state in VASP, in PBEsol, then r²SCAN, then HSE06 (235 atoms): 1,757 s on 32 vCPUs (Intel Xeon).", "single points with a core hole in VASP, in PBEsol, then r²SCAN, then HSE06, 2 runs (235 atoms): 1,154 to 2,697 s each on 32 vCPUs (AMD EPYC, Intel Xeon)."]}